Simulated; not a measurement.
{"material": "amorphous SiO₂/largely crystalline HfO₂ with an oxide layer of 50% Ag and 50% Tl", "family": "dipole layers between amorphous silica and largely crystalline hafnia", "design": {"dopant": "Ag", "codopant": "Tl", "share": 50}, "added_cations_1e14_per_cm2": {"Ag": 3.63, "Tl": 3.63}, "method": "Learned potentials made this structure. NEP89 quenched the two films, and PET-MAD relaxed them, and then, with every mass set to 25 u, melted the middle of the stack at 5000 K, held it at 3200 K for 4.5 ps, cooled it to 1400 K in 9 ps and then to 100 K, and relaxed it. r²SCAN at 500 eV (PAW, Γ point, dipole correction) then relaxed it for up to 12 steps, towards 0.12 eV/Å. Atoms tagged 0 stayed where the potentials put them, and those tagged 2 moved as one body. The undoped stacks' and crystalline oxides' values were calculated beforehand in the DFT code, with the same PAW files. A threshold shift is the vacuum step of a blank, which is the same stack with a layer of HfO₂, less this stack's.", "check_against_measurements": "This method missed its check: for six elements, differences between mean shifts were 0.32 V off, where 0.25 was allowed and predicting no change gives 0.44. That supports a large change's direction, and not its size. The other quantities are unchecked. No measured shift was compared for Ag. No measured shift was compared for Tl.", "limits": "There is no silicon channel, gate metal or fixed charge, and the layer was put at the interface by hand. The potentials have no explicit long-range electrostatics. PET-MAD's energies favour large dipoles more than r²SCAN's do, so it probably exaggerates differences between layers. The slab's free faces can set its gap. The melt's height is fixed by an assumed volume for each oxide, which the added thickness mostly repeats.", "note": "This is one small glass. Its step scatters from glass to glass by 0.6 to 1.2 V, depending on the layer, so only the mean of many is a prediction. A state's shares are as the DFT code divides it among the atoms, and another division would give other shares.", "zero_of_the_shifts": "The blank only adds HfO₂ to HfO₂, which should shift nothing, yet its vacuum step lies 0.26 ± 0.05 V from that of the stack with no layer, for an unknown cause. So the zero of these shifts is unsure by about that much, and those from the blank were mostly more negative than the measured ones.", "threshold_shift_of_all_cells_V": {"mean": -0.949, "standard_error": 0.081, "cells": 123, "mean_from_the_stack_with_no_layer": -0.672}, "r2SCAN": {"vacuum_step_hafnia_less_silica_eV": -0.94, "slab_gap_eV": 2.638, "highest_filled_state_shares": {"Si": 0.02, "O": 0.45, "Hf": 0.01, "Tl": 0.1, "Ag": 0.42}, "lowest_empty_state_shares": {"Si": 0.06, "O": 0.4, "Hf": 0.02, "Tl": 0.04, "Ag": 0.49}, "threshold_shift_V": -0.604, "largest_force_left_eV_per_angstrom": 0.239, "dopants": {"Ag": {"effective_coordination_number": 3.12, "oxygen_bond_angstrom": 2.356, "share_of_its_oxygens_on_Si": 0.67, "share_of_its_oxygens_on_Hf": 0.42}, "Tl": {"effective_coordination_number": 3.75, "oxygen_bond_angstrom": 2.609, "share_of_its_oxygens_on_Si": 0.53, "share_of_its_oxygens_on_Hf": 0.65}}, "Si_O_Si_bridges": 44, "oxygens_on_one_Si": 8, "O_O_bonds": 0}, "structure_from_the_learned_potentials": {"cell_angstrom": [10.5, 10.5, 29.0], "elements": "Si O Si Si Si O O O O Si O O Si O O O O O Si O O Si O O Si Si O Si O Si O O O O Si O O Si O Si O O O Si Si O Si Si Si O Si O O O Si O O O O O O O O Si O O O O O Si O O Hf O Hf O O O O O O Hf O O O Hf Hf O Hf O O Hf Hf Hf O O Hf O Hf O O Hf Hf Hf O Hf O O O Hf O O Hf Hf Hf O O O O O O Hf O O Hf O O O O O O O O O O Hf O O Hf Hf O O O O Tl Ag O Tl O Ag O Tl Ag Ag O Tl", "tags": "000010011100010000011100110110011101101110000110110000111001101111001000221212122212212122222111211121122122221122122121122111222221111112111111111111111111", "positions_angstrom": [[8.664, 9.329, 6.49], [10.185, 8.838, 6.429], [7.684, 6.596, 6.343], [7.259, 2.282, 8.769], [8.189, 8.654, 11.823], [2.057, 10.131, 6.411], [5.978, 1.662, 7.975], [2.941, 5.666, 11.772], [4.947, 7.67, 11.9], [2.727, 2.348, 9.397], [9.453, 3.037, 5.496], [3.985, 9.291, 7.886], [4.941, 5.082, 6.516], [9.675, 9.15, 12.298], [10.035, 4.465, 7.745], [1.264, 8.725, 8.475], [8.048, 9.364, 8.01], [1.68, 3.224, 8.542], [7.469, 8.053, 8.81], [5.649, 8.394, 14.516], [3.26, 7.826, 9.889], [0.798, 9.415, 12.603], [6.226, 5.941, 6.0], [8.746, 0.332, 5.88], [5.249, 4.327, 9.435], [4.503, 6.074, 11.881], [8.416, 2.32, 7.654], [6.24, 0.325, 10.879], [4.111, 3.198, 9.621], [5.539, 1.998, 6.43], [4.389, 0.881, 6.159], [0.676, 5.385, 12.925], [0.942, 7.157, 10.802], [7.418, 1.196, 9.99], [3.386, 0.126, 7.2], [1.982, 1.966, 10.753], [0.72, 4.782, 10.282], [2.026, 5.938, 6.364], [5.457, 1.301, 11.865], [5.902, 7.464, 13.27], [6.772, 3.726, 9.308], [6.88, 1.986, 5.507], [7.811, 8.13, 5.742], [4.512, 8.522, 9.188], [0.859, 4.606, 8.659], [1.456, 9.573, 11.055], [1.074, 1.528, 14.508], [1.22, 8.806, 6.853], [1.329, 5.726, 11.483], [5.284, 5.302, 10.71], [9.922, 4.499, 6.116], [8.8, 5.603, 5.721], [1.813, 5.718, 7.965], [5.887, 7.891, 8.669], [0.715, 4.54, 14.337], [1.297, 3.046, 13.921], [7.499, 7.572, 12.833], [4.932, 5.23, 8.12], [3.539, 5.602, 5.898], [1.431, 8.337, 13.54], [1.08, 0.445, 13.246], [0.9, 5.006, 5.6], [5.218, 9.809, 10.087], [1.697, 8.336, 9.997], [7.245, 9.968, 11.871], [8.113, 8.074, 10.297], [4.967, 3.49, 6.206], [1.839, 7.519, 6.111], [1.607, 5.146, 15.583], [8.409, 1.913, 6.083], [7.998, 6.759, 7.958], [3.024, 1.074, 8.444], [6.102, 5.152, 21.978], [7.214, 3.402, 21.687], [4.48, 10.431, 19.378], [9.935, 10.4, 21.49], [0.592, 7.067, 17.799], [7.544, 1.653, 23.501], [5.893, 10.409, 17.923], [4.735, 1.649, 23.453], [9.934, 3.395, 21.486], [3.438, 10.399, 23.076], [5.866, 8.67, 19.91], [1.965, 10.398, 21.684], [7.215, 10.404, 21.688], [1.944, 8.649, 18.208], [0.85, 1.649, 21.967], [5.683, 5.153, 19.831], [0.852, 8.649, 21.969], [2.293, 8.65, 23.499], [2.293, 1.652, 23.493], [8.69, 3.399, 23.074], [0.852, 5.148, 21.968], [9.825, 3.179, 19.332], [3.354, 8.583, 19.608], [5.793, 1.653, 19.872], [6.103, 8.653, 21.976], [8.401, 10.238, 17.766], [9.784, 7.033, 19.33], [7.496, 1.912, 16.124], [4.686, 10.402, 21.494], [4.57, 6.846, 19.319], [1.855, 5.334, 17.72], [8.689, 10.402, 23.076], [7.546, 5.15, 23.504], [1.944, 1.511, 17.789], [9.987, 1.65, 23.446], [4.736, 5.151, 23.452], [1.964, 6.899, 21.686], [6.099, 1.652, 21.977], [8.619, 8.714, 19.816], [10.083, 1.411, 15.149], [3.438, 6.898, 23.078], [3.436, 3.399, 23.077], [9.73, 10.399, 19.345], [9.932, 6.898, 21.486], [4.736, 8.649, 23.449], [3.193, 10.231, 17.658], [2.293, 5.149, 23.498], [3.177, 5.289, 19.307], [5.544, 3.098, 17.753], [8.692, 6.9, 23.077], [7.546, 8.656, 23.503], [0.636, 1.619, 19.754], [4.389, 3.468, 19.299], [3.3, 1.621, 19.355], [4.685, 6.9, 21.493], [9.988, 5.147, 23.443], [4.685, 3.4, 21.494], [1.965, 3.401, 21.681], [9.988, 8.645, 23.445], [8.32, 6.968, 18.022], [0.636, 8.643, 19.825], [5.701, 7.343, 17.741], [5.289, 5.876, 13.35], [7.169, 8.661, 18.366], [0.266, 2.845, 17.5], [7.214, 6.903, 21.693], [7.009, 1.695, 18.1], [9.175, 2.921, 16.148], [2.815, 3.463, 17.662], [8.544, 1.578, 19.549], [0.649, 10.286, 17.823], [0.267, 5.084, 19.494], [4.174, 3.374, 15.444], [3.349, 0.913, 12.122], [8.368, 3.561, 17.988], [9.54, 9.43, 15.64], [2.156, 1.328, 15.696], [2.399, 7.543, 15.238], [3.04, 6.984, 17.412], [5.869, 0.573, 14.23], [10.429, 1.257, 10.507], [4.495, 9.147, 16.162], [9.694, 4.356, 14.89], [6.855, 5.492, 16.616]]}, "structure_after_r2SCAN": {"cell_angstrom": [10.5, 10.5, 29.0], "elements": "Si O Si Si Si O O O O Si O O Si O O O O O Si O O Si O O Si Si O Si O Si O O O O Si O O Si O Si O O O Si Si O Si Si Si O Si O O O Si O O O O O O O O Si O O O O O Si O O Hf O Hf O O O O O O Hf O O O Hf Hf O Hf O O Hf Hf Hf O O Hf O Hf O O Hf Hf Hf O Hf O O O Hf O O Hf Hf Hf O O O O O O Hf O O Hf O O O O O O O O O O Hf O O Hf Hf O O O O Tl Ag O Tl O Ag O Tl Ag Ag O Tl", "tags": "000010011100010000011100110110011101101110000110110000111001101111001000221212122212212122222111211121122122221122122121122111222221111112111111111111111111", "positions_angstrom": [[8.664, 9.329, 6.49], [10.185, 8.838, 6.429], [7.684, 6.596, 6.343], [7.259, 2.282, 8.769], [8.055, 8.487, 11.797], [2.057, 10.131, 6.411], [5.978, 1.662, 7.975], [2.722, 5.617, 11.894], [4.688, 7.644, 12.113], [2.746, 2.354, 9.392], [9.453, 3.037, 5.496], [3.985, 9.291, 7.886], [4.941, 5.082, 6.516], [9.587, 8.704, 12.244], [10.035, 4.465, 7.745], [1.264, 8.725, 8.475], [8.048, 9.364, 8.01], [1.68, 3.224, 8.542], [7.469, 8.053, 8.81], [5.645, 8.097, 14.735], [3.262, 7.818, 9.898], [0.571, 9.361, 12.437], [6.226, 5.941, 6.0], [8.746, 0.332, 5.88], [5.231, 4.343, 9.441], [4.305, 6.034, 11.925], [8.416, 2.32, 7.654], [6.27, 0.314, 10.886], [4.135, 3.182, 9.572], [5.539, 1.998, 6.43], [4.389, 0.881, 6.159], [0.194, 5.463, 12.729], [0.896, 7.116, 10.69], [7.411, 1.185, 9.977], [3.386, 0.126, 7.2], [2.091, 1.987, 10.789], [0.617, 4.718, 10.26], [2.026, 5.938, 6.364], [5.466, 1.297, 11.837], [5.762, 7.304, 13.369], [6.759, 3.729, 9.338], [6.88, 1.986, 5.507], [7.811, 8.13, 5.742], [4.512, 8.522, 9.188], [0.859, 4.606, 8.659], [1.356, 9.54, 10.973], [0.094, 1.47, 14.059], [1.22, 8.806, 6.853], [1.143, 5.71, 11.442], [5.084, 5.362, 10.687], [9.922, 4.499, 6.116], [8.8, 5.603, 5.721], [1.813, 5.718, 7.965], [5.887, 7.891, 8.669], [-0.175, 4.424, 13.949], [0.322, 2.955, 13.382], [7.292, 7.432, 12.771], [4.932, 5.23, 8.12], [3.539, 5.602, 5.898], [1.494, 8.594, 13.458], [0.323, 0.427, 12.827], [0.9, 5.006, 5.6], [5.208, 9.777, 10.125], [1.691, 8.307, 9.961], [7.253, 9.885, 11.835], [8.054, 7.938, 10.282], [4.967, 3.49, 6.206], [1.839, 7.519, 6.111], [0.686, 4.855, 15.25], [8.409, 1.913, 6.083], [7.998, 6.759, 7.958], [3.024, 1.074, 8.444], [4.887, 4.798, 21.337], [5.999, 3.048, 21.047], [3.306, 10.06, 18.74], [8.72, 10.045, 20.849], [-0.608, 6.72, 17.201], [6.329, 1.299, 22.861], [4.682, 10.081, 17.237], [3.52, 1.295, 22.813], [8.719, 3.041, 20.845], [2.223, 10.045, 22.436], [4.69, 8.314, 19.223], [0.751, 10.044, 21.044], [6.0, 10.05, 21.048], [0.758, 8.312, 17.649], [-0.365, 1.295, 21.326], [4.515, 4.801, 19.168], [-0.363, 8.295, 21.329], [1.079, 8.296, 22.859], [1.078, 1.298, 22.852], [7.475, 3.045, 22.434], [-0.363, 4.794, 21.327], [8.6, 2.843, 18.735], [2.149, 8.269, 19.058], [4.64, 1.293, 19.228], [4.888, 8.299, 21.335], [7.18, 9.942, 17.107], [8.55, 6.699, 18.688], [6.438, 1.655, 15.455], [3.471, 10.048, 20.853], [3.341, 6.5, 18.699], [0.645, 4.914, 17.374], [7.474, 10.047, 22.436], [6.331, 4.796, 22.863], [0.772, 1.195, 17.325], [8.773, 1.296, 22.806], [3.521, 4.796, 22.812], [0.749, 6.545, 21.045], [4.885, 1.298, 21.336], [7.38, 8.369, 19.09], [9.056, 1.364, 14.55], [2.223, 6.544, 22.437], [2.221, 3.045, 22.436], [8.5, 10.042, 18.706], [8.718, 6.544, 20.845], [3.521, 8.295, 22.809], [1.962, 9.906, 17.104], [1.078, 4.795, 22.858], [1.975, 4.898, 18.899], [4.357, 2.677, 17.107], [7.477, 6.545, 22.437], [6.331, 8.301, 22.863], [-0.568, 1.299, 19.117], [3.238, 3.099, 18.703], [2.131, 1.251, 18.844], [3.47, 6.546, 20.852], [8.773, 4.793, 22.802], [3.47, 3.045, 20.854], [0.75, 3.047, 21.041], [8.773, 8.29, 22.805], [7.101, 6.576, 17.379], [-0.599, 8.311, 19.202], [4.44, 6.973, 17.083], [5.166, 5.713, 13.316], [5.936, 8.28, 17.591], [-0.878, 2.697, 16.924], [5.999, 6.549, 21.052], [5.856, 1.322, 17.464], [8.06, 2.81, 15.538], [1.679, 3.119, 17.221], [7.351, 1.233, 18.931], [-0.56, 9.976, 17.227], [-0.924, 4.746, 18.936], [3.082, 3.082, 14.933], [3.284, 0.473, 11.834], [7.174, 3.233, 17.389], [8.465, 9.25, 15.099], [1.108, 1.242, 15.273], [1.462, 7.09, 14.899], [1.862, 6.584, 17.074], [5.036, 0.411, 14.029], [10.398, 1.927, 10.853], [3.462, 8.894, 15.379], [8.763, 4.285, 14.36], [5.63, 5.09, 16.079]]}, "run_times": ["melt and quench of 2 cells with the learned potential PET-MAD, 64 runs (156 atoms): 1,989 to 6,281 s each on 4 vCPUs (AMD EPYC, Intel Xeon).", "r²SCAN relaxation, 124 runs (156 atoms): 122 to 889 s each on 16 vCPUs (AMD EPYC, Intel Xeon).", "HSE06 single point, 4 runs (156 atoms): 450 to 810 s each on 16 vCPUs (AMD EPYC, Intel Xeon)."]}